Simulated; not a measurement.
{"formula": "Tl2PbSiO4", "space_group": "Pmn2_1", "property": "relaxed structure and formation energy", "method": {"name": "r²SCAN+rVV10", "program": "dft", "known_error": "On layered crystals in our tests, it missed measured formation enthalpies by 0.08 eV per atom and volumes by 1.9% on average. Its competing phases and elements may have used any of our builds. Put on one zero, their energies agreed within 0.13 meV per atom in nine of ten, but about one magnetic run in fifty ended in another state."}, "notes": ["A learned potential took the relaxation's first steps, and DFT finished it. No distortion of lower symmetry was looked for, except any that an order of spins or orbitals brings, so the crystal may be unstable against one.", "The values with spin–orbit coupling rest on a further run, with no atom moved. All the others leave it out. In our tests on four compounds of Pb, formation energies lay 0.12 eV per atom below measured enthalpies on average without the coupling, and 0.03 below with it.", "The hull is built from a list of measured and predicted phases of these elements, in the same method. Most of those were relaxed by a learned potential and then loosely by DFT, which in a few left the potential's cell as it was.", "Without spin–orbit coupling, which lowers free atoms of Tl, Pb, Bi and Po, the cohesive energy is too high.", "A label such as O1 counts that element's sites, in the structure's order.", "The formation energy is relative to hcp Tl, fcc Pb, diamond Si and O₂ molecules.", "Our list of phases has no other structure of this formula, so none was compared.", "The gap in r²SCAN+rVV10 is typically 20 to 30% too narrow, by our tests.", "With spin–orbit coupling a gap in r²SCAN+rVV10 is usually too narrow, so it needn't be nearer the real one than the gap without."], "values": {"formation_energy_eV_per_atom": -1.748, "energy_above_hull_meV_per_atom": 44, "cohesive_energy_eV_per_atom": 4.75, "band_gap_eV": 2.02, "gap_is_direct": false, "least_direct_gap_eV": 2.07, "density_g_per_cm3": 7.94, "volume_Å3_per_atom": 18.51, "magnetic_order": "none", "formation_energy_with_spin_orbit_eV_per_atom": -1.677, "band_gap_with_spin_orbit_eV": 1.9, "least_direct_gap_with_spin_orbit_eV": 2.01, "dimensions_of_bonding": 2, "is_polar": true, "nearest_neighbours_Å": {"Si–O": 1.62, "Pb–O": 2.24, "Tl–O": 2.43}, "neighbours": {"Tl": "3 O (1 at 2.43, 1 at 2.57 and 1 at 2.65 Å) [TlO₃ trigonal pyramid; 1 more O at 3.17 Å]", "Pb": "5 O (4 at 2.24 to 2.47 and 1 at 2.95 Å)", "Si": "4 O (2 at 1.62, 1 at 1.66 and 1 at 1.67 Å) [SiO₄ tetrahedron, angles 105 to 113°]", "O1": "1 Si at 1.67 Å, 1 Pb at 2.24 Å (Si–O–Pb 111°) and 2 Tl at 2.57 Å", "O2": "1 Si at 1.66 Å, 2 Pb at 2.31 and 2.95 Å and 2 Tl at 2.65 Å", "O3": "1 Si at 1.62 Å, 1 Tl at 2.43 Å and 1 Pb at 2.47 Å"}, "shortest_distances_of_other_pairs_Å": {"Pb–Si": 3.24, "Tl–Tl": 3.32, "Tl–Si": 3.46, "Tl–Pb": 3.47}, "lowest_mixture_of_other_formulas": [{"formula": "Tl6Si2O7", "space_group": "P-3", "share_of_atoms": 0.625, "formation_energy_eV_per_atom": -1.721, "structure_is_from": "the Materials Project"}, {"formula": "Pb3SiO5", "space_group": "P2_1", "share_of_atoms": 0.375, "formation_energy_eV_per_atom": -1.909, "structure_is_by_analogy": true}], "energy_above_that_mixture_meV_per_atom": 44}, "structure": {"cell": {"a": 7.597, "b": 7.57, "c": 5.151}, "sites": [["Tl", "4b", 0.2188, 0.1772, 0], ["Pb", "2a", 0, 0.6913, 0.0044], ["Si", "2a", 0, 0.4102, 0.4782], ["O", "2a", 0, 0.413, 0.1542], ["O", "2a", 0, 0.621, 0.5674], ["O", "4b", 0.1782, 0.3143, 0.5781]], "relaxed_in": "r²SCAN+rVV10", "before_relaxation": {"source": "a calculated one from the Alexandria database", "space_group": "Pmn2_1", "cell": {"a": 7.727, "b": 8.147, "c": 5.303}, "sites": [["Tl", "4b", 0.223, 0.192, 0], ["Pb", "2a", 0, 0.666, 0.0056], ["Si", "2a", 0, 0.4065, 0.4839], ["O", "2a", 0, 0.406, 0.1653], ["O", "2a", 0, 0.6052, 0.5701], ["O", "4b", 0.1776, 0.3167, 0.5821]]}}, "notes_on_the_results": {"notes": ["Through its 3 O, Tl shares an edge with 1 Pb, and corners with 2 Tl (Tl–O–Tl 81 to 107°), 2 Pb and 3 Si. Through its 5 O, Pb shares edges with 2 Tl and 1 Si, and corners with 4 Tl, 2 Pb (Pb–O–Pb 156°) and 3 Si. Through its 4 O, Si shares an edge with 1 Pb, and corners with 6 Tl and 3 Pb.", "The strongest bonds, judged by their lengths, form layers, and the shortest contact between those is Tl–Tl at 3.75 Å.", "No moments survive from a start with parallel spins.", "The band gap is indirect, from the zone-boundary point k = (0, 0.5, 0) to a point near k = (0, 0.26, 0.31). The least direct gap lies at the zone-boundary point k = (0, 0.5, 0). Here k is in the reciprocal axes of the conventional cell."]}, "run_times": {"relaxation_and_ground_state": ["The learned potential PET-MAD, first guess at the structure, which DFT may not use (16 atoms): 9 s on 4 vCPUs (Intel Xeon).", "r²SCAN+rVV10 single point, 2 runs (16 atoms): 12 s (24 k-points) and 35 s (45 k-points, spin-polarised) on 4 vCPUs (Intel Xeon).", "r²SCAN+rVV10 relaxation, 2 runs (16 atoms): 19 s (128 k-points, 2 steps) and 26 s (45 k-points, 8 steps) on 16 vCPUs (Intel Xeon).", "r²SCAN+rVV10 single point with band energies, 2 runs (16 atoms, 45 k-points): 15 s (bands at 76 k-points) and 15 s (bands at 29 k-points) on 16 vCPUs.", "r²SCAN+rVV10 single point with band energies, 2 runs (16 atoms, 45 k-points, bands at 10 k-points): 17 s each on 4 vCPUs (Intel Xeon).", "r²SCAN+rVV10+SOC single point with band energies, 2 runs (16 atoms, 24 k-points): 17 s (bands at 13 k-points) and 24 s (with a search for the band edges over many further k-points) on 16 vCPUs (Intel Xeon).", "Together these used 37 vCPU-minutes."]}}